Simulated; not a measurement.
{"step": "RuCl4* → RuCl3* + Cl*", "covered_by": "CH3*, 6 in the cell, or 5.9 a nm²", "face": "Ru(0001)", "about": "Part of a network of reactions for the thermal atomic layer deposition of Ru on itself. The slab was cut from the crystal at rev-vdW-DF2's lattice (a = 2.711, c = 4.276 Å), and is 6.4 Å thick, with its lowest 50% of atoms held. In rev-vdW-DF2's tests of this slab with Cl, CO and an adatom, a finer k-mesh than the energies' moved an energy of adsorption by up to 0.01 eV (0.5%), a wider cell (where the site was the same) by 0.01 eV (0.6%), and more held layers by 0.07 eV (3.3%), where the percentages are of those energies' mean size.", "method": "Plane-wave PAW DFT in our DFT code. rev-vdW-DF2 made the structures and vibrations, from starts that learned potentials proposed, and r²SCAN+rVV10, optB88-vdW and RPBE are single points on those structures. optB88-vdW is close kin to rev-vdW-DF2, so their agreement shows little. RPBE has no dispersion, so it binds large fragments too weakly, to the slab and to each other. A star marks what is adsorbed. Energies are electronic, with no zero-point energy unless they say so. PET-MAD ran with D3 dispersion. The slab is Ru64, with its lowest 32 atoms held, in a cell of 1.02 nm² by 25 Å, with a dipole correction. Its k-mesh is 2×2 shifted for structures and 3×3 shifted for energies, which are extrapolated from a Gaussian smearing of 0.2 eV. Each energy had a search for lower electronic states. rev-vdW-DF2's also tested for a magnet, and the other methods have spin only where it found one. In a bond or a structure the slab's atoms are marked (s) and the layer's (l), and z is from the slab's highest atom under the layer alone. Atoms count as bonded within 1.22 times the sum of their covalent radii plus 0.1 Å, and hollows of different stacking aren't told apart. Wavenumbers are with the slab held still, so by the reduced mass the stretch of a bond to one of its atoms is too low, by up to about half where that atom is much the lighter. The layer is held still too, so the stretch of a heavy atom's bond to one of its light atoms can be several times too low. The layer's copies are spectators, and whatever the equation names is added to them. Every structure has that same count, which stay whole on the slab but are arranged anew, and its energy is taken against the layer alone, as its own search arranged it, which needn't be the lowest way. What is added can squeeze the spectators into the rest of a small cell, which can cost more than on a wide face at this coverage. Only a metal atom that is added, bare or in a complex, may bond to spectators, and not if one of its ligands is their like. Any other bond to one counts as another species, and so as another step. Whether such a layer would form, or last at a process's temperature, isn't tested here. Each reactant and product is at its lowest found, in a cell of its own with the whole layer. But RuCl4* was sought by landing the free molecule, so a lower form may lie behind a barrier. A path may pass through such a form, and the values still count from the given one.", "the_layer_alone_in_rev-vdW-DF2": {"copies_by_their_bonds": {"C to 3 Ru": 4, "C to 2 Ru": 2}}, "search": "The learned potential PET-MAD began 18 scans and 40 guesses with the bonds half made, tried tops in 64 further arrangements of the spectators, and refined the lowest. DFT tried 3 of its lowest paths, and a lower one may exist. Moves between sites, of the spectators too, are taken to be faster than the step.", "known_errors": ["Against 15 barriers of small molecules on Ru, Rh, Ir and NiAl, derived from measurements (three are those of functionals that match molecular beams, one of them RPBE), the mean absolute error was 0.41 eV (46% of the mean size) in rev-vdW-DF2, 0.50 (55%) in r²SCAN+rVV10, 0.35 (39%) in optB88-vdW and 0.16 (18%) in RPBE. On average rev-vdW-DF2 put the 7 from the gas 0.56 eV (77%) too low, the 5 splittings on the surface 0.29 eV (31%) too low and the 3 recombinations 0.28 eV (22%) too high. In rev-vdW-DF2, 29 differences between them of over 0.2 eV (0.87 on average) were 58% off, and 86% had the right sign. So rev-vdW-DF2 missed our pass mark (0.2 eV and 25%, with differences under 50% off and 85% right in sign). RPBE met it. Trends between faces are barely tested. No measured case had a halogen, a precursor or a large ligand, or was on Mo or a silicide.", "In all 26 whole reactions that were checked against tabulated enthalpies (of metal halides, carbonyls and RuO₄), all four methods put the way from the gaseous precursor to the film too far uphill, by a mean 1.6 to 1.9 eV a molecule (47% to 57% of the mean size). Their spread doesn't show this error, and how it's shared among the steps is unknown.", "That check is of clean faces. Among spectators only two values were checked, water's binding among O on Ru and CO's barrier to burning among O on Rh (with 0.44 of a layer, against the measured 0.5), and the mean absolute error was 0.18 eV (20% of the mean size) in rev-vdW-DF2, 0.33 (37%) in r²SCAN+rVV10, 0.18 (21%) in optB88-vdW and 0.27 (30%) in RPBE. These are too few for a pass.", "A lower arrangement may exist. A fragment that is no step's reactant has seldom had such a start.", "Of 161 random states and tops on covered faces, a search twice as long from another seed found one lower by over 0.1 eV for 29 (18%), by 1.12 eV at most, and only a higher one for 25. It found one for 1 of the 2 that had none.", "In 14 random cases with no spin in the narrower cells, VASP's r²SCAN+rVV10 gave the saddles' heights over their two ends within 0.008 eV of this program's on average (1.0% of their mean size), and 0.04 eV at worst."], "outcome": "The top is a saddle that was converged on DFT's forces, with a negative curvature along its mode. DFT relaxations from its two sides gave the structures before and after it. Those could stop at 0.05 eV/Å, so either may be a shelf and no true minimum.", "top_above_the_reactants_eV": {"covered": {"rev-vdW-DF2": 0.27, "r²SCAN+rVV10": 0.22, "optB88-vdW": 0.23, "RPBE": 0.24, "range": "0.05 eV, 21% of their mean size (0.05 eV without RPBE)"}, "clean": {"rev-vdW-DF2": 0.25, "r²SCAN+rVV10": 0.3, "optB88-vdW": 0.27, "RPBE": 0.28}}, "top_above_the_free_molecule_eV": {"covered": {"rev-vdW-DF2": -4.02, "r²SCAN+rVV10": -4.41, "optB88-vdW": -4.18, "RPBE": -1.67, "range": "2.74 eV, 77% of their mean size (0.39 eV without RPBE)", "signs": "agree"}, "clean": {"rev-vdW-DF2": -5.91, "r²SCAN+rVV10": -6.44, "optB88-vdW": -5.77, "RPBE": -3.63}}, "rise_of_the_top_from_the_clean_face_eV": {"rev-vdW-DF2": 1.9, "r²SCAN+rVV10": 2.02, "optB88-vdW": 1.59, "RPBE": 1.96, "range": "0.43 eV, 23% of their mean size (0.43 eV without RPBE)", "signs": "agree"}, "entrance": "PET-MAD pressed the molecule through the layer onto the slab and lifted it off in several ways, and DFT relaxed only the highest point of the lowest one or two, with the height of its centre held and springs that keep its bonds from stretching far, which can raise it. A point whose layer then moved by over 0.8 Å is passed over, so the easiest way in may be lower. It lay 3.1 Å from the slab, and at -0.91 eV against the free molecule in rev-vdW-DF2. So no clear barrier over the gas was seen, but the potential may hide one further in. In rev-vdW-DF2 it takes 0.8 eV/Å to hold it there, so it's on a steep slope, and the top lies elsewhere. The layer moved by up to 0.3 Å in that relaxation, so a point further in may lie higher.", "rates": {"about": "By transition-state theory, at kT/h over the highest in free energy of the top and the two sides, with no tunnelling, diffusion or count of equivalent paths. Where two fragments meet, a constant is per site, and is to be multiplied by both coverages. The adsorbate's atoms vibrate harmonically on a rigid slab, with imaginary modes and those under 50 cm⁻¹ raised to that, which understates the entropy of what is loosely bound. They leave out the layer's own vibrations and the entropy of its arrangements. The products apart have no energy here, so no rise to them is counted.", "°C": [200, 300, 400], "forward": {"rev-vdW-DF2_zero_point_change_to_the_top_eV": -0.01, "rev-vdW-DF2_prefactor_over_the_top_at_300_°C_per_s": "4.1e+12", "log10_rate_constant_per_s": {"rev-vdW-DF2": [9.9, 10.4, 10.7], "r²SCAN+rVV10": [10.4, 10.8, 11.1], "optB88-vdW": [10.2, 10.7, 11.0], "RPBE": [10.1, 10.6, 10.9], "range": [0.5, 0.4, 0.4], "range_without_RPBE": [0.5, 0.4, 0.4]}}, "from_the_gas": {"about": "Of an ideal gas that is trapped at every collision, and then either leaves or takes this step, on 15 sites a nm². It assumes a free way to where the path begins, which may be a ready hole in the layer, so the real chance may be orders of magnitude lower.", "collisions_per_site_and_s_at_10_Pa": [5200.0, 4700.0, 4300.0], "log10_chance_per_collision_if_the_way_in_is_free": {"rev-vdW-DF2": [0.0, 0.0, 0.0], "r²SCAN+rVV10": [0.0, 0.0, 0.0], "optB88-vdW": [0.0, 0.0, 0.0], "RPBE": [0.0, 0.0, 0.0], "range": [0.0, 0.0, 0.0], "range_without_RPBE": [0.0, 0.0, 0.0]}}}, "in_rev-vdW-DF2": {"apart": {"RuCl4*": "Ru to 3 Ru; Cl to 1 Ru (×2); Cl to 3 Ru; Ru to a spectator's C"}, "along_the_path": {"before": {"eV_against_the_top_on_the_structures_mesh": -0.04, "parting_Ru1–Cl4_Å": 2.81, "bonded": "Ru to 3 Ru; Cl to 1 Ru; Cl to 2 Ru (×2); Ru to a spectator's C"}, "top": {"eV_against_the_top_on_the_structures_mesh": 0.0, "parting_Ru1–Cl4_Å": 3.15, "bonded": "Ru to 3 Ru; Cl to 1 Ru; Cl to 2 Ru (×2); Ru to a spectator's C"}, "after": {"eV_against_the_top_on_the_structures_mesh": -0.07, "parting_Ru1–Cl4_Å": 3.63, "bonded": "Ru to 2 Ru; Cl to 1 Ru; Cl to 3 Ru; Cl to 2 Ru; Ru to a spectator's C"}}, "at_the_top": {"bonds_to_the_slab_Å": {"Ru1–Ru(s)": [2.44, 2.95, 3.01], "Cl2–Ru(s)": [2.4], "Cl4–Ru(s)": [2.43, 2.53], "Cl5–Ru(s)": [2.51, 2.55]}, "own_bonds_Å": {"Ru1–Cl2": 2.3, "Ru1–Cl3": 2.31, "Ru1–Cl5": 2.44}, "bader_charge_e": -1.04, "bader_charges_e": {"Ru1": 0.73, "Cl2": -0.4, "Cl3": -0.47, "Cl4": -0.47, "Cl5": -0.43}, "work_function_eV": {"the_layer_alone": 3.84, "with_it": 5.24}, "wavenumbers_cm-1": "36 69 100 120 127 135 143 158 217 224 236 245 258 329 343", "to_the_nearest_spectators_Å": ["Ru1–C(l) 2.02", "Cl5–H(l) 2.63", "Cl4–H(l) 2.72"], "structure_Å": "Ru1 0.00 0.00 2.18; Cl2 -1.53 -1.69 2.44; Cl3 -0.28 0.73 4.35; Cl4 -2.25 2.20 2.00; Cl5 1.65 1.79 2.07; Ru(s) -1.42 -1.60 0.05; Ru(s) -0.04 0.82 -0.12; Ru(s) 1.35 -1.54 0.05; Ru(s) -2.71 0.82 -0.06; Ru(s) -1.39 3.11 -0.08; Ru(s) 2.66 0.80 -0.06; Ru(s) 1.33 3.08 -0.06; C(l) 1.57 -1.22 2.53; H(l) 4.20 1.31 2.50; H(l) -4.03 0.19 2.46"}}, "notes": ["Each method takes the free molecule at its own lowest spin, with 0 unpaired electrons in rev-vdW-DF2, but 4 in r²SCAN+rVV10. On the surface they all began from rev-vdW-DF2's spin, so one that favours another may bind it too weakly, by up to several tenths of an eV."], "doubts": ["Some of these results are doubtful; see the notes after them."], "notes_on_the_results": {"doubts": ["On PET-MAD 47 of 112 starts of RuCl4* on the clean face broke up, so it may split as it lands. Its state is only the lowest that stayed whole.", "On a rigid slab the saddle has no imaginary mode, so its lowest one is left out of the rates."]}, "run_times": ["a search for a fragment's layers with the learned potential PET-MAD (120 atoms): 2,572 s on 16 vCPUs (AMD EPYC).", "anneals by molecular dynamics, and relaxations with a learned potential, and not DFT (88 atoms): 100 s on one shared H100.", "relaxations with a learned potential, and not DFT (88 atoms): 2 s on one shared H100.", "rev-vdW-DF2 relaxation of a slab in our DFT code, 5 runs (88 atoms): 51 to 185 s each on 16 vCPUs (AMD EPYC).", "rev-vdW-DF2 single point on a slab in our DFT code, with a search for lower electronic states, 4 runs (88 to 93 atoms): 25 to 416 s each on 16 vCPUs (AMD EPYC, Intel Xeon).", "a search for a fragment's poses with the learned potential PET-MAD (69 atoms): 851 s on 16 vCPUs (AMD EPYC).", "a search for a step's saddles with the learned potential PET-MAD, 2 runs (69 to 93 atoms): 719 to 1,734 s each on 16 vCPUs (AMD EPYC).", "a search for a fragment's poses among spectators with the learned potential PET-MAD (93 atoms): 745 s on 16 vCPUs (AMD EPYC).", "rev-vdW-DF2 search for a saddle and its ends in our DFT code, with the learned potential PET-MAD choosing the steps (93 atoms): 1,011 s on 16 vCPUs (AMD EPYC).", "r²SCAN+rVV10 single point on a slab in our DFT code, with a search for lower electronic states, 2 runs (88 to 93 atoms): 154 to 273 s each on 16 vCPUs (AMD EPYC, Intel Xeon).", "optB88-vdW single point on a slab in our DFT code, with a search for lower electronic states, 2 runs (88 to 93 atoms): 70 to 84 s each on 16 vCPUs (AMD EPYC, Intel Xeon).", "RPBE single point on a slab in our DFT code, with a search for lower electronic states, 2 runs (88 to 93 atoms): 46 to 59 s each on 16 vCPUs (AMD EPYC).", "rev-vdW-DF2 force constants of an adsorbate by finite differences in our DFT code (93 atoms): 400 s on 16 vCPUs (AMD EPYC)."]}